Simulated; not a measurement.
{"formula": "Sr2GeO4", "space_group": "P2_1/c", "property": "Seebeck coefficient against doping and temperature", "of": {"carriers": "holes"}, "method": {"name": "Boltzmann equation at a constant relaxation time, on r²SCAN's bands with spin–orbit coupling", "program": "The DFT code and BoltzTraP2 26.3.1", "known_error": "In our only tests with gaps over 1 eV in r²SCAN, on three oxides and TiCoSb, whose gaps reach 2.2 eV, it fell short of all 14 measured coefficients, typically by a third. Our checks add no k-points between the lines that a note describes, so a value can occasionally be off by several times what they show, above all where many bands cross near an edge, as in a supercell."}, "notes": ["Each mass is that of one parabolic band with as many holes and the same conductivity or Seebeck coefficient.", "The values without an axis are for grains of all orientations side by side. In so low a symmetry the axes are the conductivity's principal ones, which are found anew at each doping and temperature.", "While one sign of carrier conducts, the coefficient depends on how the relaxation time changes with energy, and not on its length. The second set of values has scattering in proportion to the density of states, which in doped crystals missed measurements by more, nearly always falling short, and sometimes had the wrong sign.", "Doping only moves the Fermi level in the static crystal's bands, which is crude at 10²¹ per cm³. Phonon drag and polarons are left out, and whether the crystal can be so doped or so heated isn't calculated.", "The remaining notes are on the crystal's structure and ground state.", "The gap in r²SCAN is typically 20 to 30% too narrow, by our tests."], "caution": "Some of these results are doubtful; see the notes after them.", "structure": {"cell": {"a": 5.843, "b": 7.218, "c": 11.095, "beta": 116.92}, "sites": [["Sr", "4e", 0.0193, 0.0028, 0.3002], ["Sr", "4e", 0.2994, 0.6535, 0.571], ["Ge", "4e", 0.347, 0.217, 0.5821], ["O", "4e", 0.1437, 0.1693, 0.1379], ["O", "4e", 0.2653, 0.1709, 0.9253], ["O", "4e", 0.2754, 0.5176, 0.061], ["O", "4e", 0.3268, 0.7472, 0.3081]], "relaxed_in": "r²SCAN", "starting_structure": "a calculated one from the Materials Project"}, "values": {"net_doping_per_cm3": [1e+18, 1e+19, 1e+20, 1e+21], "seebeck_coefficient_microvolt_per_K": {"300 K": [785, 587, 388, 183], "600 K": [811, 613, 414, 212], "900 K": [846, 647, 449, 250]}, "seebeck_coefficient_with_scattering_by_density_of_states_microvolt_per_K": {"300 K": [800, 602, 403, 201], "600 K": [840, 642, 443, 243], "900 K": [871, 672, 474, 275]}, "seebeck_coefficient_by_axis_microvolt_per_K": {"best conducting": {"300 K": [790, 592, 393, 189], "600 K": [808, 609, 410, 206], "900 K": [832, 633, 435, 235]}, "second": {"300 K": [769, 571, 372, 165], "600 K": [789, 591, 392, 187], "900 K": [814, 615, 417, 216]}, "third": {"300 K": [802, 604, 404, 198], "600 K": [879, 680, 482, 287], "900 K": [null, null, null, null]}}, "conductivity_over_relaxation_time_1e18_per_ohm_m_s": {"300 K": [0.0024, 0.024, 0.24, 2.2], "600 K": [0.0017, 0.017, 0.17, 1.6], "900 K": [0.0014, 0.014, 0.14, 1.3]}, "conductivity_over_relaxation_time_by_axis_1e18_per_ohm_m_s": {"best conducting": {"300 K": [0.0043, 0.043, 0.43, 4.1], "600 K": [0.0031, 0.031, 0.31, 2.9], "900 K": [0.0025, 0.025, 0.24, 2.3]}, "second": {"300 K": [0.0022, 0.022, 0.21, 2.0], "600 K": [0.0013, 0.013, 0.13, 1.2], "900 K": [0.00097, 0.0097, 0.096, 0.88]}, "third": {"300 K": [0.00064, 0.0064, 0.064, 0.64], "600 K": [0.00061, 0.0061, 0.061, 0.61], "900 K": [null, null, null, null]}}, "fermi_level_below_the_valence_band_top_eV": {"300 K": [-0.19, -0.13, -0.07, -0.01], "600 K": [-0.42, -0.3, -0.18, -0.05], "900 K": [-0.65, -0.47, -0.3, -0.11]}, "conductivity_mass_in_electron_masses": {"300 K": [12, 12, 12, 13], "600 K": [17, 17, 17, 18], "900 K": [20, 20, 20, 21]}, "seebeck_mass_in_electron_masses": {"300 K": [9.6, 9.6, 9.4, 8.3], "600 K": [5.9, 5.9, 5.8, 5.3], "900 K": [5.1, 5.1, 5.1, 4.9]}, "highest_power_factor_over_relaxation_time_1e10_W_per_m_K2_s": {"300 K": 7.5, "600 K": 7.1, "900 K": 8.2}, "doping_at_that_power_factor_per_cm3": {"300 K": 9e+20, "600 K": 1e+21, "900 K": 1e+21}, "seebeck_coefficient_at_that_power_factor_microvolt_per_K": {"300 K": 194, "600 K": 212, "900 K": 250}, "gap_of_these_bands_eV": 4.5}, "ground_state": {"method": "r²SCAN", "program": "dft", "energy_above_hull_meV_per_atom": 0, "magnetic_order": "none"}, "notes_on_the_results": {"notes": ["The holes are so heavy that they may hop rather than move in bands, which the calculation assumes.", "The bands have a gap of 4.50 eV, against a gap of 4.50 eV without spin–orbit coupling.", "Within 0.3 eV of their top, the valence bands have maxima at Γ (one valley), at the zone-boundary point k = (0, 0, 0.5) (one valley), at a point near k = (0.38, 0.2, 0.01) (one valley, 0.18 eV lower) and at the zone-boundary point k = (0.5, 0.5, 0) (one valley, 0.22 eV lower). Here k is in the reciprocal axes of the conventional cell. Valleys with a barrier of under 15 meV between them count as one. Where two bands cross, the interpolation can make the crossing look like a valley.", "The sums count the calculated bands' states within 1.2 eV of the band edges, with BoltzTraP2's limit on the Fermi function's argument (fd._FD_XMAX) set to 60. For the second set, our script finds the mean squared velocity at each energy in bins of 0.005 meV, on up to eight randomly shifted k-meshes.", "BoltzTraP2 interpolated the bands from 330 k-points that symmetry leaves distinct, and misses further points near the edges by about 1 meV. The crystal's lattice planes lie up to 9.9 Å apart, so each k-point near a band edge was put on a line of 12 across the zone, at right angles to those planes. As a check, the sums were repeated with lines of half as many, and with a Fourier series that is smoother from one line to the next, each time with other random shifts. That changes the given tables of Seebeck coefficients and conductivities by 5% or less, with a coefficient's size taken as at least 86 μV/K and at most 500. Any that it changes by over 5%, or doesn't give, is null, as is an axis's coefficient wherever its conductivity is. So is any mass or power factor that rests on one, or itself changes by over 10%, or whose best doping isn't settled.", "The highest power factor is sought among the dopings of 10¹⁷ to 10²¹ per cm³ that give the coefficient the carriers' own sign, and leave the Fermi level within 0.5 eV of the gap. At 600 and 900 K it is still rising at one of those limits."]}, "run_times": {"this_property": ["r²SCAN+SOC single point with band energies, 5 runs (28 atoms, 24 k-points): from 39 s (bands at 32 k-points) to 3.9 min (bands at 110 k-points) on 16 vCPUs, summing to 10 min.", "BoltzTraP2, band interpolation and Boltzmann transport, 3 runs (28 atoms, 24 bands): from 19 s to 49 s (both of those: 330 irreducible k-points) on 4 vCPUs (AMD EPYC), summing to 1.8 min.", "BoltzTraP2, band interpolation and search for valleys (28 atoms, 24 bands, 116 irreducible k-points): 2 s on 4 vCPUs (Intel Xeon).", "Together these used 2.8 vCPU-hours."]}}